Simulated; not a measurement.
{"formula": "Ca3Tb2PuN6", "space_group": "C2/m", "property": "relaxed structure and formation energy", "method": {"name": "r²SCAN", "program": "Our DFT code, and our DFT code for spin–orbit coupling", "known_error": "On compounds of Pa to Cm in our tests, with or without rVV10, it missed over 50 measured formation enthalpies by 0.07 to 0.08 eV per atom and 147 volumes by 2.2% on average."}, "notes": ["A learned potential took the relaxation's first steps, and DFT finished it. No distortion of lower symmetry was looked for, except any that an order of spins or orbitals brings, so the crystal may be unstable against one.", "The values with spin–orbit coupling rest on a further run, with no atom moved and the spins started along c. All the others leave it out. With Pa to Cm we haven't tested the coupling's effect on the formation energy against measurement, and it can differ much between functionals and between programs.", "The hull is built from a list of measured and predicted phases of these elements, in the same method. Most of those were relaxed by a learned potential and then loosely by DFT, which in a few left the potential's cell as it was.", "The density takes Pu's mass number as 244.", "A label such as Ca1 counts that element's sites, in the structure's order.", "Our list of phases has no other structure of this formula, so none was compared.", "Tb is calculated as trivalent, with its 4f electrons held in the core, so their moment and levels are left out. Its PAW file is pslibrary's, regenerated with an added f projector that was set by agreement with VASP.", "A partly filled 5f shell has several states in r²SCAN, and a calculation can end in one that is up to 0.1 eV per atom above the lowest, with another gap and another ranking of the magnetic orders.", "The moments on plutonium are the spins alone, without the orbital moment, which opposes the spin and is usually as large or larger. The real moments on plutonium, and their order, may be quite different, or they may vanish.", "Plutonium has no stable isotope, so this crystal is radioactive.", "r²SCAN can choose the wrong magnetic order, or give one to a crystal that really has none."], "structure": {"cell": {"a": 6.003, "b": 10.393, "c": 6.012, "beta": 109.36}, "sites": [["Ca", "2a", 0, 0, 0], ["Ca", "4g", 0, 0.3338, 0], ["Tb", "4h", 0, 0.1676, 0.5], ["Pu", "2d", 0, 0.5, 0.5], ["N", "4i", 0.2679, 0, 0.7129], ["N", "8j", 0.2304, 0.3457, 0.7236]], "relaxed_in": "r²SCAN", "before_relaxation": {"source": "a calculated one from the Alexandria database", "space_group": "C2/m", "cell": {"a": 6.02, "b": 10.44, "c": 6.046, "beta": 109.46}, "sites": [["Ca", "2a", 0, 0, 0], ["Ca", "4g", 0, 0.334, 0], ["Tb", "4h", 0, 0.1674, 0.5], ["Pu", "2d", 0, 0.5, 0.5], ["N", "4i", 0.2691, 0, 0.7127], ["N", "8j", 0.228, 0.3459, 0.722]]}}, "values": {"formation_energy_eV_per_atom": -1.485, "energy_above_hull_meV_per_atom": 4, "band_gap_eV": 0.26, "gap_is_direct": false, "least_direct_gap_eV": 0.57, "density_g_per_cm3": 7.19, "volume_Å3_per_atom": 14.75, "magnetic_order_without_4f_moments": "ferromagnetic", "kind_of_order_is_decided_in_this_method": true, "net_moment_without_4f_moments_μB_per_formula_unit": 2.0, "formation_energy_with_spin_orbit_eV_per_atom": -1.524, "band_gap_with_spin_orbit_eV": 0.28, "dimensions_of_bonding": 3, "is_polar": false, "nearest_neighbours_Å": {"Pu–N": 2.18, "Tb–N": 2.43, "Ca–N": 2.48}, "neighbours": {"Ca1": "6 N (4 at 2.48 and 2 at 2.72 Å) [CaN₆ octahedron, angles 80 to 100°]", "Ca2": "6 N (2 at 2.49, 2 at 2.51 and 2 at 2.66 Å) [CaN₆ octahedron, angles 79 to 97°]", "Tb": "6 N at 2.43 Å, 3 Pu (1 at 3.45 and 2 at 3.47 Å), 3 Tb (2 at 3.46 and 1 at 3.48 Å) and 6 Ca at 3.47 Å [TbN₆ octahedron, angles 79 to 97°]", "Pu": "6 N (2 at 2.18 and 4 at 2.25 Å), 6 Tb (2 at 3.45 and 4 at 3.47 Å) and 6 Ca at 3.47 Å [PuN₆ octahedron]", "N1": "1 Pu at 2.18 Å, 2 Tb at 2.43 Å and 3 Ca (2 at 2.51 and 1 at 2.72 Å)", "N2": "1 Pu at 2.25 Å, 2 Tb at 2.43 Å and 3 Ca (1 at 2.48, 1 at 2.49 and 1 at 2.66 Å)"}, "shortest_distances_of_other_pairs_Å": {"Ca–Ca": 3.46}, "lowest_mixture_of_other_formulas": [{"formula": "Ca3PuN4", "space_group": "I4/mmm", "share_of_atoms": 0.667, "formation_energy_eV_per_atom": -1.268, "structure_is_by_analogy": true}, {"formula": "TbN", "space_group": "Fm-3m", "share_of_atoms": 0.333, "formation_energy_eV_per_atom": -1.931, "structure_is_from": "the Materials Project"}], "energy_above_that_mixture_meV_per_atom": 4}, "notes_on_the_results": {"notes": ["Through its 6 N, each Ca shares edges with 6 Ca, 4 Tb and 2 Pu, and corners with 4 Tb and 2 Pu. Through its 6 N, Tb shares edges with 6 Ca, 3 Tb and 3 Pu, and corners with 6 Ca. Through its 6 N, Pu shares edges with 6 Ca and 6 Tb, and corners with 6 Ca.", "The formation energy is relative to fcc Ca, hcp Tb (with weak ferromagnetic 5d moments in r²SCAN; another order or stacking of that metal may lie slightly lower), distorted δ-Pu (not its usual form, antiferromagnetic in r²SCAN, unlike the real metal) and N₂ molecules.", "Formation energies here have false steps from one lanthanide to the next. The energy above the hull mostly cancels these steps. These calculations overstate the lanthanides' contraction. In our r²SCAN tests against measured cells, insulators' volumes were typically 2% too large with Pr or Nd and 1 to 2% too small with Dy to Tm, against 0.5% too large with Y, La or Lu.", "The band gap is indirect, from a point near k = (0.59, 0, −0.43) to the zone-boundary point k = (0, 0, 0.5). Both edges of the gap belong to the majority spin. The least direct gap within one spin lies at a point near k = (0.38, 0, −0.44). r²SCAN puts the filled 5f levels of plutonium too high and the empty ones too low, so the real gap may be much wider than r²SCAN's. Here k is in the reciprocal axes of the conventional cell.", "Spin–orbit coupling changes the gap by at most a third, and on average narrows the direct gaps by under a third of the least one, so the bands are taken not to be inverted by it.", "The earlier builds can't add it with PAW files that hold 4f electrons in the core. The runs started from the ground state's moments, but not from its filling of the f orbitals, and may have ended in another. The two runs' gaps are 0.38 eV with the coupling and 0.36 eV without it, and the gap that is given adds that change to the ground state's own. The run with the coupling was started afresh, and also from the state without it. The starts ended within 0.1 meV per atom of each other, and the first is given. The spins' common axis was held where it started, and another may be lower in energy."]}, "run_times": {"relaxation_and_ground_state": ["The learned potential PET-OMat, first guess at the structure, which DFT may not use (12 atoms): 11 s on 4 vCPUs (Intel Xeon).", "Our DFT code, r²SCAN single point, 3 runs (12 atoms): from 18 s (4×4×4 k-mesh, light settings) to 98 s (4×4×4 k-mesh, spin-polarised, light settings) on 4 vCPUs (Intel Xeon), summing to 2.8 min.", "Our DFT code, r²SCAN single point, 18 runs (spin-polarised): from 19 s (12 atoms, 6×6×6 k-mesh) to 8.5 min (48 atoms, 72 k-points) on 16 vCPUs, summing to 43 min.", "Our DFT code, r²SCAN relaxation, 2 runs (spin-polarised): 2.1 min (12 atoms, 5×5×5 k-mesh, 8 steps) and 2.4 min (24 atoms, 60 k-points, 4 steps) on 16 vCPUs (Intel Xeon).", "Our DFT code, r²SCAN single point with band energies, 3 runs (12 atoms, 288 k-points, spin-polarised): from 45 s (bands at 27 k-points) to 69 s (bands at 212 k-points) on 16 vCPUs (Intel Xeon), summing to 2.9 min.", "Our DFT code, r²SCAN single point with band energies, 2 runs (12 atoms, 4×4×4 k-mesh, bands at 21 k-points, spin-polarised): 54 to 62 s each on 4 vCPUs (Intel Xeon).", "Our DFT code, r²SCAN+SOC single point with band energies, 2 runs (12 atoms, 4×4×4 k-mesh, bands at 21 k-points, with a search for the band edges over many further k-points): 3.1 min and 3.6 min (after an SCF without the coupling) on 4 vCPUs (Intel Xeon).", "Together these used 14 vCPU-hours."]}}